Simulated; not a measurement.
{"formula": "LaYAg", "space_group": "I4mm", "property": "relaxed structure and formation energy", "method": {"name": "r²SCAN", "program": "dft", "known_error": "On alloys and other crystals with few anions or none in our tests, it missed measured formation enthalpies by 0.05 eV per atom and volumes by 1.5% on average. Its competing phases and elements may have used any of our builds. Put on one zero, their energies agreed within 0.13 meV per atom in nine of ten, but about one magnetic run in fifty ended in another state."}, "notes": ["A learned potential took the relaxation's first steps, and DFT finished it. No distortion of lower symmetry was looked for, except any that an order of spins or orbitals brings, so the crystal may be unstable against one.", "The hull is built from a list of measured and predicted phases of these elements, in the same method. Most of those were relaxed by a learned potential and then loosely by DFT, which in a few left the potential's cell as it was.", "In our tests the cohesive energies of 22 transition metals missed by 0.4 eV per atom on average, and a compound carries its elements' errors in proportion.", "The states at the Fermi level are averaged over about 0.1 eV.", "The formation energy is relative to double hcp La, hcp Y (ferromagnetic in r²SCAN, unlike the real metal; the moments lower that metal by about 40 meV per Y atom) and fcc Ag.", "Our list of phases has no other structure of this formula, so none was compared.", "r²SCAN can give a metal moments that are too large, or that the real one lacks, and can choose the wrong order."], "structure": {"cell": {"a": 3.714, "c": 12.732}, "sites": [["La", "2a", 0, 0, 0], ["Y", "2a", 0, 0, 0.2924], ["Ag", "2a", 0, 0, 0.666]], "relaxed_in": "r²SCAN", "before_relaxation": {"source": "a calculated one from the Alexandria database", "space_group": "I4mm", "cell": {"a": 3.682, "c": 13.02}, "sites": [["La", "2a", 0, 0, 0], ["Y", "2a", 0, 0, 0.2941], ["Ag", "2a", 0, 0, 0.6643]]}}, "values": {"formation_energy_eV_per_atom": -0.176, "energy_above_hull_meV_per_atom": 40, "cohesive_energy_eV_per_atom": 3.82, "band_gap_eV": 0.0, "states_at_fermi_level_per_eV_per_atom": 0.83, "unenhanced_sommerfeld_coefficient_mJ_per_K2_per_mol_of_atoms": 1.96, "density_g_per_cm3": 6.35, "volume_Å3_per_atom": 29.27, "magnetic_order": "ferromagnetic", "kind_of_order_is_decided_in_this_method": true, "net_moment_μB_per_formula_unit": 1.27, "dimensions_of_bonding": 3, "is_polar": true, "nearest_neighbours_Å": {"Y–Ag": 3.08, "La–Ag": 3.37}, "neighbours": {"La": "4 Ag at 3.37 Å, 4 La at 3.71 Å and 5 Y (1 at 3.72 and 4 at 3.73 Å)", "Y": "4 Ag at 3.08 Å, 4 Y at 3.71 Å and 5 La (1 at 3.72 and 4 at 3.73 Å)", "Ag": "4 Y at 3.08 Å, 4 La at 3.37 Å and 4 Ag at 3.71 Å"}, "lowest_mixture_of_other_formulas": [{"formula": "YAg", "space_group": "Pm-3m", "share_of_atoms": 0.667, "formation_energy_eV_per_atom": -0.323, "structure_is_from": "the Materials Project"}, {"formula": "La", "share_of_atoms": 0.333}], "energy_above_that_mixture_meV_per_atom": 40}, "run_times": {"relaxation_and_ground_state": ["The learned potential PET-MAD, first guess at the structure, which DFT may not use (3 atoms): 12 s on 4 vCPUs (AMD EPYC).", "r²SCAN single point, 8 runs: from 9 s (3 atoms, 400 k-points, light settings) to 39 s (6 atoms, 196 k-points, spin-polarised, light settings) on 4 vCPUs (Intel Xeon), summing to 2.8 min.", "r²SCAN single point, 4 runs (spin-polarised): from 28 s (6 atoms, 288 k-points, light settings) to 43 s (12 atoms, 144 k-points, light settings) on 16 vCPUs, summing to 2.5 min.", "r²SCAN relaxation (3 atoms, 400 k-points, spin-polarised, 5 steps): 48 s on 4 vCPUs (Intel Xeon).", "r²SCAN relaxation, 2 runs (spin-polarised): 11 s (6 atoms, 196 k-points, 6 steps) and 20 s (3 atoms, 2,700 k-points, 4 steps) on 16 vCPUs (AMD EPYC).", "r²SCAN single point, 2 runs (6 atoms, 200 k-points, spin-polarised, light settings): 92 s to 1.9 min each on 4 vCPUs (Intel Xeon).", "r²SCAN single point with band energies (3 atoms, 2,700 k-points, bands at 223 k-points, spin-polarised): 32 s on 16 vCPUs (Intel Xeon).", "Together these used 87 vCPU-minutes."]}}